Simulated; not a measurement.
{"formula": "Rb2Cu2US4", "space_group": "C2/m", "property": "band gap", "method": {"name": "HSE06, without phonons or spin–orbit coupling", "program": "dft", "known_error": "We have no test on such magnets, and in our tests on four magnetic dioxides of actinides HSE06 missed the measured gap by 0.3 eV on average."}, "notes": ["Whether the gap is direct is judged in the zone of the magnetic cell, which is twice as large as the crystal's primitive cell and folds its bands.", "Spin–orbit coupling, which is left out, splits a partly filled f shell, and may change this gap markedly.", "The remaining notes are on the crystal's structure and ground state.", "A partly filled 5f shell has several states in r²SCAN, and a calculation can end in one that is up to 0.1 eV per atom above the lowest, with another gap and another ranking of the magnetic orders.", "The ground state's moments on uranium are the spins alone, without the orbital moments that spin–orbit coupling brings. The real moments on uranium, and their order, may be quite different, or they may vanish.", "r²SCAN puts the filled 5f levels of uranium too high and the empty ones too low, so the real gap may be much wider than r²SCAN's.", "r²SCAN can choose the wrong magnetic order, or give one to a crystal that really has none."], "caution": "The crystal's structure or ground state is in some doubt; see the notes after the results.", "values": {"band_gap_eV": 2.16, "gap_type": "direct", "least_direct_gap_eV": 2.16, "band_gap_with_spin_orbit_eV": null}, "structure": {"cell": {"a": 14.443, "b": 3.999, "c": 7.809, "beta": 109.32}, "sites": [["Rb", "4i", 0.1369, 0, 0.5617], ["Cu", "4i", 0.3198, 0, 0.0162], ["U", "2a", 0, 0, 0], ["S", "4i", 0.1973, 0, 0.16], ["S", "4i", 0.4774, 0, 0.2249]], "relaxed_in": "r²SCAN", "starting_structure": "a calculated one from the Alexandria database"}, "ground_state": {"method": "r²SCAN", "program": "dft", "energy_above_hull_meV_per_atom": 0, "band_gap_eV": 0.59, "band_gap_with_spin_orbit_eV": 0.43, "magnetic_order": "antiferromagnetic", "kind_of_order_is_decided_in_this_method": false}, "notes_on_the_results": {"notes": ["HSE06 with spin–orbit coupling isn't set up here for magnets. The change that the coupling makes in r²SCAN would leave a gap of 2.00 eV, but what it does to this partly filled shell there needn't hold in HSE06.", "The remaining notes are on the crystal's structure and ground state.", "The magnetic order is undecided, since the lowest states are too close to rank with confidence.", "The gap depends on the order: in r²SCAN and on the same k-points, another state, with a net moment of 2.0 μB per formula unit, has a gap that is 0.12 eV narrower.", "A run with spin–orbit coupling can settle in several states, so it was started both afresh and from the saved density of a run without the coupling. The start from the density gives the values with the coupling, since it ended 31 meV per uranium atom below the fresh start, which had a gap of 0.58 eV. These starts can't rule out a still lower state. Each run that read the density was on the DFT code, and its time includes a repeat of the run that saved it."]}, "run_times": {"this_property": ["HSE06 single point (18 atoms, 24 k-points, spin-polarised): 20 min on 16 vCPUs (Intel Xeon).", "HSE06 single point (18 atoms, 24 k-points, spin-polarised): 46 min on 32 vCPUs (Intel Xeon).", "PBEsol+U single point, with its SCF unconverged (18 atoms, 12 k-points, spin-polarised): 82 s on 4 vCPUs (Intel Xeon).", "PBEsol+U single point, 2 runs (18 atoms, 12 k-points, spin-polarised): 45 s to 3.6 min each on 4 vCPUs (Intel Xeon).", "PBEsol+U search for the lowest filling of the orbitals (18 atoms, 12 k-points, spin-polarised, light settings): 11 min on 4 vCPUs (Intel Xeon).", "Together these used 31 vCPU-hours."]}}